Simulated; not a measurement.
{"formula": "Mg2CrV3O8", "space_group": "R-3", "property": "Bader charges", "method": {"name": "r²SCAN+U (U = 1 eV on Cr and 1 eV on V), with Bader's analysis of the density", "program": "our DFT code", "known_error": "In our tests on over 100 crystals, our DFT code's and VASP's mean charges of an element differed by 0.01 e in the median, and by about 0.3 e at most, in perchlorates, where our DFT code's match a calculation with all the electrons."}, "notes": ["A Bader charge is not an oxidation state: in a salt it's usually smaller, and in an alloy it also counts how the atoms share the space.", "Our own script averages the atoms' charges, and gives any maximum of the density on a bond between two like atoms of a non-metal or metalloid to those atoms.", "The remaining notes are on the crystal's structure and ground state.", "In our tests on oxides, the gap in r²SCAN with a U missed measured ones by 0.5 eV on average, and was about as often too wide as too narrow.", "r²SCAN+U can choose the wrong magnetic order, or give one to a crystal that really has none.", "With a U, an order of the d orbitals can distort a crystal far more than it really does."], "structure": {"cell": {"a": 5.946, "c": 14.558}, "sites": [["Mg", "6c", 0, 0, 0.3745], ["Cr", "3a", 0, 0, 0], ["V", "9d", 0.5, 0, 0.5], ["O", "6c", 0, 0, 0.2388], ["O", "18f", 0.0274, 0.5053, 0.7516]], "relaxed_in": "r²SCAN+U (U = 1 eV on Cr and 1 eV on V)", "starting_structure": "a guess, made by putting other elements into another crystal's structure, and relaxing or resizing it with learned potentials"}, "values": {"mean_charges_e": {"Mg": 1.75, "Cr": 1.85, "V": 1.93, "O": -1.39}, "mean_basin_volumes_Å3": {"Mg": 5.2, "Cr": 7.6, "V": 7.8, "O": 13.4}}, "ground_state": {"method": "r²SCAN+U", "program": "our DFT code", "energy_above_hull_meV_per_atom": 2, "magnetic_order": "ferrimagnetic"}, "notes_on_the_results": {"notes": ["The remaining notes are on the crystal's structure and ground state.", "The crystal's structure is within 0.1 Å of space group R-3m.", "The crystal's relaxation began in space group R-3m with 14 atoms in the primitive cell, and didn't keep that symmetry."]}, "run_times": {"this_property": ["Our DFT code, r²SCAN+U single point with Bader charges (14 atoms, 7×7×7 k-mesh, spin-polarised): 29 s on 16 vCPUs (AMD EPYC)."]}}